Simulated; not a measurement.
{"formula": "BaAgInSn2", "space_group": "I4mm", "property": "orbital make-up of the electronic states", "method": {"name": "r²SCAN, with Löwdin's projections of the states", "program": "our DFT code", "known_error": "In our tests on 61 crystals, our DFT code and VASP agreed within 0.05 eV on a centre and 1 point on a share nine times in ten, but another choice of orbitals often changes a share by 10 to 60% of itself, and typically moves a centre by 0.1 eV, or by 0.3 for an early metal's d and 0.7 for a metal's p."}, "notes": ["Our DFT code projects the states on free atoms' orbitals, made orthogonal by Löwdin's method, and our own script averages over energy, so counts and shares are approximate.", "A shell's centre is the mean energy of the middle 80% of its filled states, over all its element's atoms, and its marks are the means around their 10% and 90% points. Its count includes its share of the bonds, so a formally empty shell has one too.", "Energies are from the Fermi level, and states are counted down to −12 eV, or −17 for Ba 5p, In 5s, In 5p, Sn 5s and Sn 5p. A shell may have gaps between its marks, so its centre is a mean and needn't be a level. Weight in a distant band can pull a mark far out, and the centre too.", "Densities of states are of both spins, and are converged to about 5%, except beside narrow peaks and in dips. Those at the Fermi level are averaged over about 0.1 eV, so beside a steep edge they take in its tail.", "The rest of the states lies in shells that aren't named, such as most elements' outer s, or in no orbital, as between the atoms. Most metals' empty p shells aren't projected on, so their neighbours' counts and shares take in part of that weight.", "The empty d shell of Ba is projected on for the shares, and not for the counts.", "The d shell of Ba is wide enough to take in part of the neighbours' states, so its weight at the Fermi level can be too high.", "These states are calculated without spin–orbit coupling, which would split Ba 5p, In 5p and Sn 5p."], "values": {"filled_shells": {"Ba 5p": {"electrons_per_atom": 6.0, "centre_eV": -14.06, "lower_mark_eV": -14.1, "upper_mark_eV": -13.9}, "Ag 4d": {"electrons_per_atom": 9.8, "centre_eV": -5.19, "lower_mark_eV": -5.8, "upper_mark_eV": -4.3}, "In 5s": {"electrons_per_atom": 1.3, "centre_eV": -5.46, "lower_mark_eV": -9.0, "upper_mark_eV": -1.8}, "In 5p": {"electrons_per_atom": 2.3, "centre_eV": -2.91, "lower_mark_eV": -8.4, "upper_mark_eV": -0.6}, "Sn 5s": {"electrons_per_atom": 1.6, "centre_eV": -7.03, "lower_mark_eV": -9.4, "upper_mark_eV": -2.3}, "Sn 5p": {"electrons_per_atom": 2.9, "centre_eV": -2.61, "lower_mark_eV": -6.7, "upper_mark_eV": -0.6}}, "states_at_the_fermi_level_per_eV_per_atom": 0.37, "mean_states_per_eV_per_atom_in_ranges_from_the_fermi_level": {"−1.5 to 0 eV": 0.45, "−0.3 to 0 eV": 0.38, "0 to 0.3 eV": 0.34, "0 to 1.5 eV": 0.29}, "shares_at_the_fermi_level_percent": {"Sn 5p": 51, "In 5p": 15, "Ba 5d": 15, "Sn 5s": 7, "Ag 4d": 3, "In 5s": 2, "the rest": 6}, "states_at_the_fermi_level_per_eV_per_atom_of_its_element": {"Ba 5d": 0.28, "Ag 4d": 0.06, "In 5s": 0.045, "In 5p": 0.28, "Sn 5s": 0.066, "Sn 5p": 0.47}}, "structure": {"cell": {"a": 4.949, "c": 11.728}, "sites": [["Ba", "2a", 0, 0, 0], ["Ag", "2a", 0, 0, 0.3735], ["In", "2a", 0, 0, 0.6064], ["Sn", "4b", 0, 0.5, 0.2547]], "relaxed_in": "r²SCAN", "starting_structure": "a calculated one from the Open Quantum Materials Database"}, "ground_state": {"method": "r²SCAN", "program": "our DFT code", "energy_above_hull_meV_per_atom": 6, "magnetic_order": "none"}, "notes_on_the_results": {"notes": ["Within 1.5 eV of the Fermi level the density of states, per eV and atom and averaged over about 0.1 eV, is highest (0.68) at the upper end of that range. Within 1.5 eV of the Fermi level it is lowest (0.22) at +0.80 eV."]}, "run_times": {"this_property": ["Our DFT code, r²SCAN single point with density of states, 2 runs (5 atoms, 8×8×8 k-mesh, 15×15×15 k-mesh for the density of states): 23 to 24 s each on 16 vCPUs (AMD EPYC).", "Of these, the runs added for the analysis of the shells (methods run: r²SCAN) used 6.4 vCPU-minutes.", "Of these, the runs added for the analysis of the Fermi level (methods run: r²SCAN) used 6.1 vCPU-minutes.", "A calculation may also rest on runs that weren't added for it."]}}